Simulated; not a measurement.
{"formula": "CaCN2", "space_group": "Pnma", "property": "orbital make-up of the electronic states", "method": {"name": "r²SCAN, with Löwdin's projections of the states", "program": "our DFT code", "known_error": "In our tests on 61 crystals, our DFT code and VASP agreed within 0.05 eV on a centre and 1 point on a share nine times in ten, but another choice of orbitals often changes a share by 10 to 60% of itself, and typically moves a centre by 0.1 eV, or by 0.3 for an early metal's d and 0.7 for a metal's p."}, "notes": ["Our DFT code projects the states on free atoms' orbitals, made orthogonal by Löwdin's method, and our own script averages over energy, so counts and shares are approximate.", "A shell's centre is the mean energy of the middle 80% of its filled states, over all its element's atoms, and its marks are the means around their 10% and 90% points. Its count includes its share of the bonds, so a formally empty shell has one too.", "What a shell has below the lowest energy that is counted, as in the 2s bands of N, O and F, is left out, so its count can be short.", "Energies are from the valence-band top, and states are counted down to −12 eV. A shell may have gaps between its marks, so its centre is a mean and needn't be a level. Weight in a distant band can pull a mark far out, and the centre too.", "The shares of the highest filled and the lowest empty state are means over any states that are degenerate with them. Those within 0.3 eV can differ, since a flatter band nearby can outweigh that state.", "The rest of the states lies in shells that aren't named, such as most elements' outer s, or in no orbital, as between the atoms. At the lowest empty state it is so large that the named shells are a poor description. Most metals' empty p shells aren't projected on, so their neighbours' counts and shares take in part of that weight.", "The empty d shell of Ca is projected on for the shares, and not for the counts.", "The d shell of Ca is wide enough to take in part of the neighbours' states, so its weight in the filled states can be too high.", "The remaining notes are on the crystal's structure and ground state.", "The gap in r²SCAN is typically 20 to 30% too narrow, by our tests."], "values": {"filled_shells": {"C 2p": {"electrons_per_atom": 1.9, "centre_eV": -4.62, "lower_mark_eV": -5.3, "upper_mark_eV": -4.1}, "N 2p": {"electrons_per_atom": 4.1, "centre_eV": -2.91, "lower_mark_eV": -5.5, "upper_mark_eV": -0.5}}, "shares_within_0.3_eV_of_the_valence_band_top_percent": {"N 2p": 95, "Ca 3d": 3, "the rest": 2}, "shares_within_0.3_eV_of_the_conduction_band_bottom_percent": {"Ca 3d": 53, "C 2p": 20, "N 2p": 10, "the rest": 17}, "shares_of_the_highest_filled_state_percent": {"N 2p": 98, "Ca 3d": 1, "the rest": 2}, "shares_of_the_lowest_empty_state_percent": {"Ca 3d": 16, "N 2p": 2, "C 2p": 1, "the rest": 81}}, "structure": {"cell": {"a": 11.816, "b": 3.678, "c": 5.167}, "sites": [["Ca", "4c", 0.1303, 0.25, 0.0939], ["C", "4c", 0.3782, 0.25, 0.0964], ["N", "4c", 0.3236, 0.25, 0.8936], ["N", "4c", 0.4288, 0.25, 0.3036]], "relaxed_in": "r²SCAN", "starting_structure": "a calculated one from the Alexandria database"}, "ground_state": {"method": "r²SCAN", "program": "our DFT code", "energy_above_hull_meV_per_atom": 9, "magnetic_order": "none"}, "notes_on_the_results": {"notes": ["The remaining notes are on the crystal's structure and ground state.", "The crystal lies 9 meV per atom above another structure of this formula, a measured one (COD 1539973) in space group R-3m."]}, "run_times": {"this_property": ["Our DFT code, r²SCAN single point with density of states, 2 runs (16 atoms, 105 k-points, 825-point k-mesh for the density of states): 15 to 18 s each on 16 vCPUs (AMD EPYC).", "Of these, the runs added for the analysis of the shells (methods run: r²SCAN) used 4.0 vCPU-minutes.", "Of these, the runs added for the analysis of the band edges (methods run: r²SCAN) used 4.8 vCPU-minutes.", "A calculation may also rest on runs that weren't added for it."]}}